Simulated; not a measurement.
{"material": "amorphous SiO₂/largely crystalline HfO₂ with an oxide layer of 50% Gd and 50% Tm", "family": "dipole layers between amorphous silica and largely crystalline hafnia", "design": {"dopant": "Tm", "codopant": "Gd", "share": 50}, "added_cations_1e14_per_cm2": {"Gd": 3.63, "Tm": 3.63}, "method": "Learned potentials made this structure. NEP89 quenched the two films, and PET-MAD relaxed them, and then, with every mass set to 25 u, melted the middle of the stack at 5000 K, held it at 3200 K for 4.5 ps, cooled it to 1400 K in 9 ps and then to 100 K, and relaxed it. r²SCAN in VASP at 420 eV (PAW, Γ point, dipole correction) then relaxed it for up to 12 steps, towards 0.12 eV/Å. Atoms tagged 0 stayed where the potentials put them, and those tagged 2 moved as one body. A threshold shift is the vacuum step of a blank, which is the same stack with a layer of HfO₂, less this stack's. The learned potential is poor for open 4f shells, so it melted Y in place of Gd, and only the DFT relaxation tells the two apart. There Gd is trivalent, with its 4f electrons held in the core, so their levels are left out of the gap. The learned potential is poor for open 4f shells, so it melted Lu in place of Tm, and only the DFT relaxation tells the two apart. There Tm is trivalent, with its 4f electrons held in the core, so their levels are left out of the gap. Our DFT code has no PAW file of Eu, Gd or Yb with 4f in the core, so VASP calculated these cells. The undoped ones are our DFT code's.", "check_against_measurements": "This method missed its check: for six elements, differences between mean shifts were 0.32 V off, where 0.25 was allowed and predicting no change gives 0.44. That supports a large change's direction, and not its size. The other quantities are unchecked. Measured with Gd alone, in other stacks: about −0.35 V from a cap of unknown dose, though +0.11 V without the gate's silicon overlayer (Caraveo-Frescas et al., Applied Physics Letters, 2012). No measured shift was compared for Tm.", "limits": "There is no silicon channel, gate metal or fixed charge, and the layer was put at the interface by hand. The potentials have no explicit long-range electrostatics. PET-MAD's energies favour large dipoles more than r²SCAN's do, so it probably exaggerates differences between layers. The slab's free faces can set its gap. The melt's height is fixed by an assumed volume for each oxide, which the added thickness mostly repeats.", "note": "This is one small glass. Its step scatters from glass to glass by 0.6 to 1.2 V, depending on the layer, so only the mean of many is a prediction. A state's shares are of its weight inside VASP's PAW spheres, and another division would give other shares.", "caution": "Some of these results are doubtful; see the notes after them.", "zero_of_the_shifts": "The blank only adds HfO₂ to HfO₂, which should shift nothing, yet its vacuum step lies 0.26 ± 0.05 V from that of the stack with no layer, for an unknown cause. So the zero of these shifts is unsure by about that much, and those from the blank were mostly more negative than the measured ones.", "threshold_shift_of_all_cells_V": {"mean": -0.281, "standard_error": 0.082, "cells": 128, "mean_from_the_stack_with_no_layer": -0.016}, "r2SCAN": {"vacuum_step_hafnia_less_silica_eV": -1.23, "slab_gap_eV": 4.466, "highest_filled_state_shares": {"Si": 0.0, "O": 0.94, "Hf": 0.04, "Tm": 0.02, "Gd": 0.0}, "lowest_empty_state_shares": {"Si": 0.03, "O": 0.21, "Hf": 0.17, "Tm": 0.24, "Gd": 0.34}, "threshold_shift_V": -0.188, "largest_force_left_eV_per_angstrom": 0.533, "dopants": {"Gd": {"effective_coordination_number": 4.79, "oxygen_bond_angstrom": 2.259, "share_of_its_oxygens_on_Si": 0.57, "share_of_its_oxygens_on_Hf": 0.52}, "Tm": {"effective_coordination_number": 4.86, "oxygen_bond_angstrom": 2.178, "share_of_its_oxygens_on_Si": 0.53, "share_of_its_oxygens_on_Hf": 0.37}}, "Si_O_Si_bridges": 40, "oxygens_on_one_Si": 16, "O_O_bonds": 0}, "structure_from_the_learned_potentials": {"cell_angstrom": [10.5, 10.5, 29.0], "elements": "Si O O Si Si Si Si O O Si Si O Si O O O O O O Si O O Si O O O O Si O Si O Si O O O O O O Si O O O Si O Si O Si Si O Si O Si Si O O Si O O O O O O O Si O Si O O O O O O O O O Hf Hf Hf O O O Hf O Hf O Hf O Hf Hf Hf O O O Hf O O Hf Hf O O Hf Hf O O O Hf O O Hf O O Hf O O O O O Hf Hf O O Hf O O Hf O O Hf Hf O O O O O O O O O O O Hf O O O O O Tm O O O O Tm O O O Gd Tm Gd O Gd O O Tm Gd", "tags": "00011000001101010111011001100101111101110100111110001101111001001010101012121222221222212211211211212121112211121121212211221222211121121121112211111111111111111111", "positions_angstrom": [[0.76, 0.581, 5.797], [4.452, 4.374, 7.963], [8.65, 3.185, 6.686], [3.271, 3.318, 13.839], [9.034, 5.689, 9.778], [4.683, 7.5, 6.496], [5.706, 1.906, 5.889], [0.191, 9.733, 6.503], [2.17, 0.05, 5.144], [8.631, 1.666, 6.097], [5.24, 8.113, 11.769], [6.394, 7.269, 12.404], [9.533, 9.768, 7.646], [8.037, 4.551, 14.917], [4.379, 6.017, 5.883], [10.307, 5.114, 13.804], [1.183, 1.844, 6.722], [10.248, 1.071, 11.441], [8.75, 5.219, 11.255], [6.115, 0.81, 14.888], [5.341, 3.475, 5.624], [6.036, 10.329, 9.044], [4.268, 8.964, 14.412], [3.704, 10.429, 7.399], [3.813, 7.754, 7.852], [6.007, 4.185, 12.121], [10.305, 6.736, 9.797], [9.352, 4.511, 7.289], [2.787, 3.875, 5.986], [1.309, 5.691, 13.428], [4.206, 8.718, 5.506], [9.69, 4.266, 15.115], [10.142, 10.012, 9.129], [10.288, 0.02, 14.529], [9.897, 2.66, 14.965], [4.962, 10.447, 14.099], [7.197, 1.58, 5.346], [5.638, 9.711, 11.504], [3.327, 4.223, 9.106], [4.574, 7.57, 10.397], [8.646, 0.603, 7.339], [4.127, 3.576, 10.341], [1.56, 3.396, 6.933], [2.054, 3.38, 8.478], [3.335, 7.301, 9.373], [2.212, 4.35, 13.086], [0.683, 7.612, 10.82], [5.167, 3.037, 11.463], [2.045, 8.091, 10.024], [7.62, 7.162, 7.645], [9.89, 1.242, 5.103], [4.726, 0.668, 8.429], [6.549, 0.192, 10.528], [4.039, 2.44, 12.594], [8.622, 8.436, 7.642], [9.729, 10.28, 10.69], [7.688, 6.561, 9.204], [3.815, 0.891, 9.755], [2.938, 9.428, 15.22], [9.582, 4.357, 8.886], [0.354, 4.46, 6.654], [10.327, 8.881, 11.41], [4.675, 0.869, 5.169], [4.265, 4.461, 6.338], [8.08, 10.318, 10.746], [3.661, 10.243, 5.774], [2.873, 5.744, 9.459], [8.454, 5.859, 7.06], [1.083, 6.785, 12.205], [5.608, 1.663, 7.506], [3.998, 8.479, 12.838], [6.298, 7.531, 6.758], [4.725, 5.192, 20.204], [6.493, 1.604, 23.894], [7.175, 7.016, 18.308], [5.055, 1.602, 22.369], [6.067, 1.477, 18.335], [10.31, 5.098, 22.364], [6.167, 10.351, 22.082], [8.938, 5.096, 23.833], [3.641, 6.858, 21.889], [10.305, 1.602, 22.366], [10.197, 3.329, 18.39], [5.052, 8.604, 22.374], [3.639, 10.356, 21.886], [7.64, 10.351, 23.466], [8.899, 3.342, 21.881], [3.218, 6.742, 19.693], [7.643, 6.85, 23.467], [7.643, 3.347, 23.464], [7.469, 2.515, 17.013], [2.255, 4.861, 19.526], [3.681, 8.608, 23.846], [0.565, 5.245, 18.261], [5.731, 5.211, 16.563], [8.893, 6.852, 21.882], [3.361, 10.282, 19.771], [8.673, 10.359, 19.756], [1.241, 8.603, 23.894], [10.055, 5.191, 20.206], [2.39, 6.852, 23.471], [8.83, 3.331, 19.831], [6.176, 3.35, 22.073], [9.925, 10.486, 18.102], [4.293, 4.114, 14.805], [3.532, 3.184, 19.651], [0.926, 3.35, 22.073], [6.498, 5.098, 23.894], [6.372, 3.517, 15.674], [6.045, 1.691, 11.046], [1.952, 10.433, 12.828], [2.392, 3.35, 23.468], [4.686, 10.308, 18.153], [2.673, 2.571, 17.84], [0.919, 6.852, 22.08], [2.236, 8.51, 19.776], [0.917, 10.353, 22.08], [8.652, 6.937, 19.784], [2.388, 10.353, 23.47], [8.933, 8.602, 23.837], [4.771, 8.644, 20.242], [6.048, 8.661, 18.68], [3.683, 1.603, 23.843], [3.648, 3.349, 21.885], [5.957, 5.334, 18.552], [6.168, 6.853, 22.083], [1.246, 5.1, 23.894], [10.304, 8.603, 22.366], [5.059, 5.1, 22.37], [9.966, 6.929, 18.29], [4.967, 7.818, 15.254], [9.994, 8.687, 20.122], [8.889, 10.353, 21.88], [5.268, 1.528, 16.186], [7.599, 4.932, 19.641], [6.493, 8.601, 23.897], [4.865, 1.488, 20.132], [7.465, 8.678, 20.138], [1.24, 1.606, 23.895], [9.989, 1.534, 20.314], [0.749, 8.632, 18.127], [5.224, 3.375, 18.406], [3.687, 5.101, 23.839], [8.933, 1.597, 23.839], [7.291, 10.369, 15.345], [7.562, 1.75, 19.698], [0.894, 1.589, 18.703], [2.041, 6.723, 17.834], [2.42, 2.17, 14.596], [4.61, 6.963, 18.22], [2.05, 10.357, 18.044], [3.663, 0.34, 11.806], [2.037, 6.574, 14.565], [6.565, 2.165, 14.147], [0.489, 8.597, 16.251], [7.476, 5.489, 12.823], [1.098, 8.867, 14.273], [3.142, 0.928, 16.377], [7.258, 10.247, 18.169], [3.759, 6.264, 16.071], [2.34, 1.545, 20.198], [10.447, 4.906, 16.374], [0.558, 1.478, 13.331], [9.033, 0.777, 16.104]]}, "structure_after_r2SCAN": {"cell_angstrom": [10.5, 10.5, 29.0], "elements": "Si O O Si Si Si Si O O Si Si O Si O O O O O O Si O O Si O O O O Si O Si O Si O O O O O O Si O O O Si O Si O Si Si O Si O Si Si O O Si O O O O O O O Si O Si O O O O O O O O O Hf Hf Hf O O O Hf O Hf O Hf O Hf Hf Hf O O O Hf O O Hf Hf O O Hf Hf O O O Hf O O Hf O O Hf O O O O O Hf Hf O O Hf O O Hf O O Hf Hf O O O O O O O O O O O Hf O O O O O Tm O O O O Tm O O O Gd Tm Gd O Gd O O Tm Gd", "tags": "00011000001101010111011001100101111101110100111110001101111001001010101012121222221222212211211211212121112211121121212211221222211121121121112211111111111111111111", "positions_angstrom": [[0.76, 0.581, 5.797], [4.452, 4.374, 7.963], [8.65, 3.185, 6.686], [3.203, 3.248, 13.631], [9.019, 5.709, 9.727], [4.683, 7.5, 6.496], [5.706, 1.906, 5.889], [0.191, 9.733, 6.503], [2.17, 0.05, 5.144], [8.631, 1.666, 6.097], [5.201, 8.107, 11.716], [6.34, 7.278, 12.386], [9.533, 9.768, 7.646], [8.026, 4.347, 14.811], [4.379, 6.017, 5.883], [10.299, 4.71, 13.579], [1.183, 1.844, 6.722], [10.219, 1.129, 11.196], [8.788, 5.321, 11.237], [5.932, 0.685, 14.779], [5.341, 3.475, 5.624], [6.018, 10.286, 9.021], [4.022, 8.882, 14.3], [3.704, 10.429, 7.399], [3.813, 7.754, 7.852], [6.032, 4.083, 12.104], [10.254, 6.799, 9.621], [9.352, 4.511, 7.289], [2.787, 3.875, 5.986], [1.203, 5.509, 13.206], [4.206, 8.718, 5.506], [9.656, 4.012, 14.982], [10.174, 9.947, 9.105], [9.881, -0.175, 13.869], [9.845, 2.392, 14.983], [4.624, 10.435, 14.082], [7.197, 1.58, 5.346], [5.599, 9.71, 11.495], [3.328, 4.216, 9.104], [4.591, 7.562, 10.331], [8.646, 0.603, 7.339], [4.157, 3.576, 10.313], [1.56, 3.396, 6.933], [2.054, 3.38, 8.478], [3.33, 7.285, 9.347], [2.241, 4.302, 12.798], [0.643, 7.582, 10.701], [5.19, 2.958, 11.396], [2.045, 8.083, 10.0], [7.62, 7.162, 7.645], [9.89, 1.242, 5.103], [4.726, 0.668, 8.429], [6.549, 0.145, 10.502], [4.032, 2.331, 12.473], [8.622, 8.436, 7.642], [9.713, 10.24, 10.633], [7.641, 6.548, 9.19], [3.821, 0.929, 9.738], [2.643, 9.222, 15.078], [9.582, 4.357, 8.886], [0.354, 4.46, 6.654], [10.348, 8.86, 11.382], [4.675, 0.869, 5.169], [4.265, 4.461, 6.338], [8.067, 10.197, 10.727], [3.661, 10.243, 5.774], [2.86, 5.736, 9.45], [8.454, 5.859, 7.06], [0.924, 6.634, 12.03], [5.608, 1.663, 7.506], [3.88, 8.448, 12.699], [6.298, 7.531, 6.758], [4.393, 5.174, 19.936], [6.143, 1.561, 23.584], [6.855, 6.966, 18.058], [4.705, 1.56, 22.058], [5.782, 1.46, 18.176], [9.961, 5.055, 22.054], [5.818, 10.308, 21.771], [8.588, 5.054, 23.522], [3.292, 6.815, 21.578], [9.955, 1.559, 22.055], [9.877, 3.345, 18.144], [4.703, 8.561, 22.063], [3.29, 10.313, 21.575], [7.291, 10.308, 23.156], [8.55, 3.299, 21.57], [2.922, 6.753, 19.421], [7.293, 6.807, 23.156], [7.294, 3.304, 23.154], [7.223, 2.625, 17.086], [1.964, 4.858, 19.232], [3.332, 8.565, 23.536], [0.279, 5.224, 18.052], [5.615, 5.128, 16.343], [8.543, 6.809, 21.571], [3.019, 10.258, 19.48], [8.334, 10.317, 19.501], [0.891, 8.56, 23.583], [9.722, 5.169, 19.919], [2.041, 6.809, 23.16], [8.455, 3.262, 19.51], [5.826, 3.308, 21.762], [9.632, 10.394, 17.936], [4.204, 4.01, 14.632], [3.19, 3.154, 19.376], [0.577, 3.307, 21.763], [6.149, 5.055, 23.583], [6.297, 3.416, 15.542], [6.123, 1.674, 10.952], [1.819, 10.389, 12.765], [2.042, 3.307, 23.157], [4.376, 10.277, 17.893], [2.379, 2.537, 17.565], [0.57, 6.809, 21.77], [1.902, 8.506, 19.516], [0.568, 10.31, 21.769], [8.335, 6.885, 19.492], [2.038, 10.31, 23.16], [8.584, 8.559, 23.526], [4.425, 8.571, 19.928], [5.744, 8.616, 18.404], [3.334, 1.56, 23.532], [3.299, 3.306, 21.574], [5.662, 5.274, 18.325], [5.818, 6.81, 21.772], [0.897, 5.057, 23.583], [9.955, 8.56, 22.056], [4.71, 5.057, 22.059], [9.637, 6.886, 17.975], [4.787, 7.759, 15.116], [9.674, 8.605, 19.832], [8.54, 10.31, 21.569], [5.161, 1.492, 16.055], [7.28, 4.906, 19.438], [6.144, 8.558, 23.586], [4.507, 1.448, 19.868], [7.14, 8.619, 19.861], [0.891, 1.563, 23.584], [9.648, 1.517, 20.013], [0.427, 8.585, 17.903], [4.869, 3.342, 18.192], [3.337, 5.058, 23.528], [8.584, 1.554, 23.528], [6.965, 10.064, 15.186], [7.206, 1.654, 19.582], [0.55, 1.567, 18.384], [1.697, 6.781, 17.62], [2.272, 2.149, 14.361], [4.306, 6.87, 17.936], [1.732, 10.307, 17.752], [3.528, 0.247, 11.728], [1.806, 6.45, 14.371], [6.524, 1.987, 14.057], [-0.01, 8.814, 15.983], [7.436, 5.48, 12.79], [0.83, 8.783, 13.971], [2.981, 0.853, 16.161], [6.935, 10.221, 17.949], [3.556, 6.121, 15.793], [2.0, 1.507, 19.893], [10.448, 4.814, 16.125], [0.4, 1.467, 13.13], [8.931, 0.204, 15.767]]}, "notes_on_the_results": {"known_limit": "Where our DFT code holds a lanthanide's 4f shell in the core, it uses pslibrary's PAW files with an added f projector. That projector was set by agreement with VASP, so a repeat in VASP isn't wholly independent. "}, "run_times": ["melt and quench of 2 cells with the learned potential PET-MAD, 64 runs (164 atoms): 3,252 to 5,712 s each on 4 vCPUs (AMD EPYC, Intel Xeon).", "r²SCAN relaxation in VASP, 128 runs (164 atoms): 1,380 to 11,804 s each on 16 vCPUs (AMD EPYC, Intel Xeon).", "HSE06 single point in VASP, 4 runs (164 atoms): 1,364 to 2,276 s each on 16 vCPUs (AMD EPYC)."]}